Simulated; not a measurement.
{"formula": "TlH2PO3", "space_group": "Pna2_1", "property": "lattice thermal conductivity", "of": {"temperature_K": 300}, "method": {"name": "the phonons' Boltzmann equation with three-phonon, four-phonon and isotope scattering, and wave-like tunnelling between branches, on forces from r²SCAN", "program": "The DFT code, phono3py 4.13 and FourPhonon 1.3, with our own scripts for the force constants", "known_error": "In our tests near 300 K, some in PBEsol, crystals that were too anharmonic for this method or had imaginary modes came out at 0.3 to 4 times the measured value."}, "notes": ["The crystal is taken as perfectly ordered, and any mixing of its elements on one kind of site, as in a solid solution, would usually lower the conductivity, and greatly if their masses differ widely.", "Wavevectors q are in the reciprocal axes of the conventional cell.", "The vibrations are calculated without spin–orbit coupling, which can shift them with such heavy atoms.", "The remaining notes are on the crystal's structure and ground state.", "The gap in r²SCAN is typically 20 to 30% too narrow, by our tests.", "With spin–orbit coupling a gap in r²SCAN is usually too narrow, so it needn't be nearer the real one than the gap without."], "caution": "Some of these results are doubtful; see the notes after them.", "structure": {"cell": {"a": 6.655, "b": 6.842, "c": 8.879}, "sites": [["Tl", "4a", 0.0079, 0.0556, 0], ["H", "4a", 0.0543, 0.3917, 0.3688], ["H", "4a", 0.2186, 0.6969, 0.2185], ["P", "4a", 0.0333, 0.5091, 0.747], ["O", "4a", 0.1334, 0.6535, 0.6438], ["O", "4a", 0.1491, 0.5885, 0.1606], ["O", "4a", 0.1671, 0.3507, 0.8133]], "relaxed_in": "r²SCAN", "starting_structure": "a calculated one from the Materials Cloud three-dimensional crystals database, as copied in the data set Massive Atomic Diversity"}, "values": {"conductivity_W_per_m_K": null}, "ground_state": {"method": "r²SCAN", "program": "dft", "energy_above_hull_meV_per_atom": 9, "magnetic_order": "none"}, "notes_on_the_results": {"notes": ["The conductivity isn't settled, since the calculation gives its phonons a mean width of 30.9% of their frequencies, counting none as over 100%, which is too wide for the method, whose limit is 8%. That width may be the method's error, since the crystal has stiff bonds, with phonons up to 2851 cm⁻¹, and where such bonds swing, as in a molecular ion, this method can overstate four-phonon scattering. Without four-phonon scattering, whose calculated rates are unsure once they are so high, the mean width would be 8.0%. The fitted force constants give no imaginary phonon.", "The solution itself came to 0.99 W/(m K), as a mean over directions. That and the figures below may be far off, and count as no values. In our tests, crystals that were too anharmonic mostly came out at 0.4 to 0.9 times their measured conductivities, but CuI at 4 times. The force constants were fitted to the forces in 70 randomly displaced supercells, with Born charges found by perturbation theory with r²SCAN.", "By direction, the solution came to 0.87 W/(m K) along a, 1.08 along b and 1.02 along c.", "The heat capacity is 1.64 MJ/(m³ K). In displacements as large as classical thermal motion's, the cubic forces are 16% of the harmonic ones. The strongest bonds set that figure, which says little of a loosely held atom. Over all the modes, most of which carry little heat, the phonons' widths are on average 30.9% of their frequencies, and would be 8.0% without four-phonon scattering. Four-phonon collisions make 53% of the scattering of those that carry the heat.", "Half of the heat is carried by phonons below 22 cm⁻¹, and nine tenths below 433, in a spectrum that reaches 2851 and whose widest gap runs from 1295 to 2449. Half is carried by free paths of over 2.0 nm, in modes that hold 1.0% of the heat capacity. Half is carried by phonons that are faster than 1.1 km/s, and half by those that live longer than 2.1 ps. These medians follow whichever modes still carry the heat, so more scattering can raise them.", "By frequency, in steps of 100 cm⁻¹ from zero, the shares of the heat are 81, 4, 1, 0, 7 and 5%, with 2% above 600. By branch, counted from the lowest at each wavevector, the first 6 carry 21, 23, 23, 2, 2 and 1%, and the other 78 together 27%.", "These are the 8 modes with the largest shares of the heat on this mesh of 175 wavevectors, each with its number of equivalent wavevectors, its frequency, speed and lifetime, and their joint share: branch 3 at q = (1/7, 0, 0), ×2, 16 cm⁻¹, 2.0 km/s, 7.3 ps, 5.1%; branch 3 at q = (1/7, 0, 1/5), ×4, 22 cm⁻¹, 1.7 km/s, 4.1 ps, 3.7%; branch 2 at q = (1/7, 0, 0), ×2, 11 cm⁻¹, 1.4 km/s, 9.5 ps, 3.3%; branch 2 at q = (0, 0, 1/5), ×2, 11 cm⁻¹, 1.4 km/s, 8.7 ps, 3.2%; branch 3 at q = (0, 0, 1/5), ×2, 12 cm⁻¹, 1.6 km/s, 6.3 ps, 3.1%; branch 3 at q = (0, 1/5, 0), ×2, 20 cm⁻¹, 1.7 km/s, 3.7 ps, 2.7%; branch 1 at q = (0, 0, 1/5), ×2, 11 cm⁻¹, 1.4 km/s, 7.4 ps, 2.5%; branch 1 at q = (1/7, 1/5, 0), ×4, 16 cm⁻¹, 1.2 km/s, 4.3 ps, 2.4%. The modes nearest Γ also stand for the longer waves that the mesh misses, so their shares, and those of the lowest frequencies, depend on the mesh. The four-phonon rates are sampled at random, so the lifetime and share of a mode that is scattered mostly that way can be far off.", "It would be 16% higher without four-phonon scattering, the same with one isotope of each element, and the same by relaxation times. Tunnelling between modes gives 89% of it, or 0.89 W/(m K), which is left out of the shares of the heat above. In grains of 100 nm, whose walls scatter every phonon, it is 0.98 W/(m K), or 99% as much. That includes 0.89 W/(m K) of tunnelling, which was calculated again with the walls' scattering added to the modes' widths. Of the heat in those grains, tunnelling aside, half is carried below 22 cm⁻¹ and nine tenths below 435, and the lowest three branches carry 66%. With tunnelling, the conductivity within such a grain is 0.86 W/(m K) along a, 1.08 along b and 1.02 along c. Tunnelling isn't calculated again for the mean values without four-phonon scattering and with one isotope of each element, but is held at 0.89 W/(m K).", "By the fitted force constants, the lowest optical mode at Γ is 31 cm⁻¹, with 81% of its kinetic energy on Tl and 13% on O; and the lowest mode of the waves that double the cell, at q = (0, 1/2, 1/2), is 23 cm⁻¹, with 83% of its kinetic energy on Tl and 10% on O. Under 40 cm⁻¹ the fit can be off by tens of cm⁻¹, and can hide a weak instability. A mode can be low because its atoms are heavy, so these shares needn't show which atom is held most loosely.", "At 300 K its phonons are strongly damped. Heat then also shifts their frequencies, which is left out, and can change the value by a third or more. The widths and the four-phonon share may be too high, and the conductivity too low, since the crystal has stiff bonds, with phonons up to 2851 cm⁻¹, and where such bonds swing, as in a molecular ion, this method can overstate four-phonon scattering. Hydrogen's zero-point motion is large, and its effect on the force constants is left out. In our test, r²SCAN gave LiH 1.5 times its measured conductivity, and NaH 3 times a pressed pellet's.", "A separate calculation of its harmonic spectrum, by frozen waves, found no imaginary mode at its own wavevectors."]}, "run_times": {"this_property": ["Drawing of randomly displaced supercells: 3 s on 4 vCPUs (AMD EPYC).", "r²SCAN single point, 74 runs: from 7 s (112 atoms, 4 k-points) to 24 s (140 atoms, 6 k-points) on 16 vCPUs (AMD EPYC), summing to 16 min.", "r²SCAN DFPT permittivity and Born charges with their ground state (28 atoms, 24 k-points, further k-points of its own for the field's response): 20 s on 16 vCPUs (AMD EPYC).", "phono3py and FourPhonon, phonon Boltzmann transport with three-phonon scattering and randomly sampled four-phonon processes, after a fit of force constants to given forces (28 atoms, 175 three-phonon q-points): 6.2 min on 16 vCPUs (AMD EPYC).", "Together these used 6.0 vCPU-hours."]}}